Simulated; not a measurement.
{"formula": "NiSn(PO4)2", "space_group": "P2_1/m", "property": "electronic permittivity and Born charges", "method": {"name": "HSE06 perturbation theory, with the ions held, on the structure from r²SCAN+U (U = 2.4 eV on Ni), in its magnetic order and averaged over that order's domains", "program": "dft", "known_error": "In our tests of HSE06 on 15 magnetic insulators, beside four in which it gave no value or didn't finish, the electronic permittivity was typically 6% from the measured one, and no crystal's mean error was much over 10%, except in two compounds of Eu, whose values were 20 and 51% too high."}, "notes": ["The indices and the reflectance, at normal incidence, hold well below the gap and above the vibrations, and the polarisability is by Clausius and Mossotti's relation. A single permittivity is a mean over directions, and the single index and the reflectance follow from the mean electronic permittivity. The principal indices are listed lowest first, and the birefringence is their spread.", "Tensors have x along a and y in the plane of a and b, and a Born tensor is that of the atom at its site's listed position, with a row for each direction of the field. An element's sites are numbered in the structure's order.", "The structure's stability wasn't tested in HSE06.", "The values leave out spin–orbit coupling.", "The remaining notes are on the crystal's structure and ground state.", "In our tests on oxides of divalent Mn or Ni, the gap in r²SCAN with a U was mostly too narrow, by up to 1.8 eV.", "r²SCAN+U can choose the wrong magnetic order, or give one to a crystal that really has none."], "structure": {"cell": {"a": 4.856, "b": 5.828, "c": 9.839, "beta": 90.27}, "sites": [["Ni", "2e", 0.0725, 0.25, 0.2253], ["Sn", "2e", 0.4385, 0.25, 0.7258], ["P", "2e", 0.6142, 0.25, 0.4097], ["P", "2e", 0.8739, 0.25, 0.9144], ["O", "2e", 0.1822, 0.25, 0.8834], ["O", "2e", 0.309, 0.25, 0.3888], ["O", "2e", 0.6865, 0.25, 0.5618], ["O", "2e", 0.8291, 0.25, 0.0643], ["O", "4f", 0.2372, 0.5424, 0.6607], ["O", "4f", 0.2764, 0.5466, 0.1621]], "relaxed_in": "r²SCAN+U (U = 2.4 eV on Ni)", "starting_structure": "a calculated one from the Materials Project"}, "values": {"electronic_permittivity": 2.99, "refractive_index": 1.73, "principal_refractive_indices": [1.714, 1.725, 1.746], "birefringence": 0.033, "reflectance_below_the_gap": 0.071, "electronic_polarisability_Å3_per_formula_unit": 13.2, "electronic_permittivity_tensor": [[2.94, 0, -0.01], [0, 2.98, 0], [-0.01, 0, 3.05]], "born_charges_e": [{"site": "Ni", "mean": 2.31, "tensor": [[2.3, 0, -0.04], [0, 2.34, 0], [0.16, 0, 2.29]]}, {"site": "Sn", "mean": 4.23, "tensor": [[4.13, 0, 0.04], [0, 4.36, 0], [-0.11, 0, 4.21]]}, {"site": "P1", "mean": 3.64, "tensor": [[3.14, 0, -0.37], [0, 3.69, 0], [0.11, 0, 4.09]]}, {"site": "P2", "mean": 3.59, "tensor": [[3.76, 0, 0.54], [0, 3.04, 0], [-0.12, 0, 3.98]]}, {"site": "O1", "mean": -1.75, "tensor": [[-2.72, 0, 0.69], [0, -1.08, 0], [0.76, 0, -1.45]]}, {"site": "O2", "mean": -1.53, "tensor": [[-2.05, 0, -0.45], [0, -1.12, 0], [-0.54, 0, -1.41]]}, {"site": "O3", "mean": -1.77, "tensor": [[-1.1, 0, 0.1], [0, -1.13, 0], [0.05, 0, -3.06]]}, {"site": "O4", "mean": -1.61, "tensor": [[-1.13, 0, -0.17], [0, -1.04, 0], [-0.12, 0, -2.65]]}, {"site": "O5", "mean": -1.83, "tensor": [[-1.5, 0.04, 0.39], [-0.04, -2.52, 0.62], [0.39, 0.47, -1.49]]}, {"site": "O6", "mean": -1.73, "tensor": [[-1.67, 0.06, -0.57], [-0.06, -2.01, 0.41], [-0.48, 0.3, -1.51]]}]}, "ground_state": {"method": "r²SCAN+U", "program": "dft", "energy_above_hull_meV_per_atom": 33, "magnetic_order": "antiferromagnetic"}, "run_times": {"this_property": ["HSE06 single point (48 atoms, 6 k-points, spin-polarised): 38 s on 16 vCPUs (AMD EPYC).", "HSE06 DFPT permittivity and Born charges with their ground state (48 atoms, 6 k-points, further k-points of its own for the field's response, spin-polarised): 8.8 min on 32 vCPUs (AMD EPYC).", "Together these used 4.9 vCPU-hours."]}}